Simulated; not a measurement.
{"subject": "A step of wet etching: the Si–O bond of SiF₃–OSi(OH)₃, attacked in water by HF with H₃O⁺, with 3 further water molecules", "context": "The cluster is a free molecule that stands for one site of SiO₂, with no lattice to hold it. The etchant is met in acidified HF. Clusters and etchants are crossed systematically, so this needn't be a workable etch, and one step's rate isn't a film's etch rate.", "cluster_smiles": "O[Si](O)(O)[O:2][Si:1](F)(F)F", "etchant_smiles": "[FH:3].[OH3+]", "numbered_atoms": "1 is the centre, 2 leaves it, and 3 or an atom like it attacks. Protons on N, O, S and halogens are free to move, so the names are of the starting forms.", "total_charge": 1, "method": {"search": "A learned potential (OrbMol-v2), with a correction for the solvent that we fitted to DFT, searched at random for the complexes, intermediates and saddles, with protons passing directly or by way of the other molecules. It kept only paths on which the named etchant breaks the named bond, though a water may bind the centre too, and which leave the cluster's other bonds whole. So an attack by another of the molecules, on another bond or on a capping group may be faster. Most of that search ran on a quicker network that we taught to copy the potential, which then refined the lowest. All structures are closed shells, so no path by way of radicals, or of the solid's own electrons and holes, was searched.", "structures_and_vibrations": "B3LYP-D4 in PySCF, in a C-PCM continuum of water with SMD's radii (but at least 2 Å for metals), then converged the lowest candidates, followed each saddle downhill to both its ends by relaxations in short steps, and gave the vibrations, by differences of its forces. Its basis is def2-SVP on H to F, and def2-TZVP on heavier atoms without the main groups' f functions, with diffuse functions on N, chalcogens and halogens. Every structure, vibration and energy here is from DFT or beyond. ", "energies": "Final energies are single points by PySCF, in the def2-TZVPD basis with density fitting, in SMD's continuum of water at 25 °C, with SMD18's radii for Br and I and at least 2 Å for each metal. Elements past Kr have def2's scalar-relativistic core potentials, and there is no other relativity, no spin–orbit coupling and no counterpoise correction. The second continuum is C-PCM, with 1.2 times the van der Waals radii (1.32 Å for H, and at least 2.4 Å for metals) and no surface tensions. The values in a vacuum are on the same structures. There most ions with two or more negative charges don't bind their last electrons, which only the basis holds in. CCSD(T) is a composite estimate of its basis limit in a vacuum, with ωB97M-V's solvation energy added: Hartree–Fock in quadruple zeta, MP2's correlation extrapolated from triple and quadruple zeta (both by PySCF), and Psi4's DLPNO-CCSD(T) less its local MP2 in triple zeta, with its normal cut-offs, but for a tight one on pairs and looser ones on triples. The bases are jun-cc-pV(n+d)Z for H, B to F and Al to Cl, cc-pwCVnZ for the d block, and aug-cc-pwCVnZ less its highest diffuse shell for the heavier p block, with core potentials from Cu on. The d block's outer cores and the heavier p block's d shells are correlated, and other cores are frozen. On 14 small reactions of ours, the local approximation was 0.014 eV (0.6% of their mean size) from canonical CCSD(T) on average, and at most 0.04 eV (3%), and bound every complex a little too weakly.", "charges_and_bond_orders": "Charges, Wiberg's bond orders (both in intrinsic atomic orbitals) and frontier levels are ωB97M-V's in SMD. Atoms are numbered by their lines in that point's own structure, and angles are in degrees.", "free_energies": "A free energy adds to each method's energy the zero-point and thermal terms of a rigid rotor and harmonic oscillator, with Grimme's free-rotor entropy for soft modes, at 1 mol/L. Each state is the lowest arrangement that was found for it, with no symmetry number or entropy of conformers, so values are for one bond. Changes of conformer and of hydrogen bonds, the moves of protons away from an intermediate's centre or within the reactants' and products' complexes, and a metal's uptake of water are all taken to be fast.", "barriers_and_rates": "The barrier is the largest rise in free energy along the path, from the separate reactants, their complex, or any intermediate that is reached before that rise's top. B3LYP-D4, with estimated thermal terms, judges which minima off the path are so reached. But where such a minimum seemed deep enough to raise the barrier, and its way in lay within about 30 kJ/mol of that top, ωB97M-V at 25 °C settles it for all methods. Every method's barrier is along the path that is lowest by ωB97M-V, which needn't be its own lowest. Rates are Eyring's, with no tunnelling or recrossing. The continuum is that of pure water at 25 °C at every temperature, which is a rough stand-in for a hot or concentrated bath, and its own entropy is counted in the energy. Bringing molecules together costs a gas's entropy here, so a barrier from the separate reactants probably grows too fast with temperature, by roughly 15 kJ/mol in 100 K, and these rates give no reliable activation energy."}, "known_errors": "These calculations missed their check against measurements, in every method. On 31 measured rates of molecules in water, ωB97M-V's barriers are 13 kJ/mol (17%) off on average, which is over a hundredfold in rate. It orders 49 of 53 clearly different pairs of molecules' rates rightly, but its differences are about as far off as the measured ones are large. Against 19 etch rates of Si, Ge and their compounds, each taken as one site's barrier, it's 27 kJ/mol (30%) off, and orders only 16 of 21 clear pairs rightly, so it doesn't predict selectivities. Its 22 activation energies are 30 kJ/mol (51%) too low on average. No molecule tested an oxidation, fluoride's attack on Si, or any bond of Si or Ge but Si–O, and nothing tested HfO₂, ZrO₂, a low-k film or any III–V compound but AlN. For Si–O bonds, ωB97M-V's barriers are 13 kJ/mol (19%) too high on average for four methylsiloxanes with H₃O⁺ and OH⁻, but 30 (30%) too low against six etch rates of silica. In our own tests, three new searches in place of the one, with an earlier and less thorough way of following them up, moved 102 barriers by 4 kJ/mol (6%) on average, 13 of them by over 10, and by at most 26. Converging and vibrating the structures again in a triple-zeta basis on every atom moved 21 smaller cases' barriers by 1.2 kJ/mol (1.4%) on average, and by at most 4. The forces leave out the grid's response. Adding it, on a finer grid, moved 34 structures' free energies by 0.3 kJ/mol on average (0.4% of a typical barrier), and by at most 3.", "separate_reactants": {"about": "The zero of every level is the cluster alone at 1 mol/L, and the etchant together with its waters at 1 mol/L, each in the continuum. That leaves out the coming together of HF and H₃O⁺ from a dilute bath, whose free energy is +21 kJ/mol by ωB97M-V at 1 mol/L, from three waters round each.", "cluster": {"centre": "Si6", "centre's_charge": 2.16, "centre's_neighbours": [{"atoms": "Si6–O5", "group": "O(Si), which leaves", "length_ang": 1.58, "bond_order": 0.79, "charge": -1.03, "hydrogen_bonds_accepted": 0}, {"atoms": "Si6–F7", "group": "F", "length_ang": 1.584, "bond_order": 0.66, "charge": -0.57, "hydrogen_bonds_accepted": 0, "angle_from_the_leaving_atom": 112}, {"atoms": "Si6–F8", "group": "F", "length_ang": 1.582, "bond_order": 0.67, "charge": -0.57, "hydrogen_bonds_accepted": 0, "angle_from_the_leaving_atom": 111}, {"atoms": "Si6–F9", "group": "F", "length_ang": 1.584, "bond_order": 0.66, "charge": -0.57, "hydrogen_bonds_accepted": 0, "angle_from_the_leaving_atom": 112}], "highest_filled_eV": -11.769, "lowest_empty_eV": 0.443, "imaginary_modes_counted_as_real_per_cm": ["36i"]}, "etchant_with_its_waters": {"molecules": "HF + H₃O⁺ + 3 H₂O", "highest_filled_eV": -12.274, "imaginary_modes_counted_as_real_per_cm": ["30i"]}}, "mechanism": "associative: the centre takes a new group, and the bond breaks afterwards", "lowest_path_found": [{"point": "the reactants' complex", "molecules": "Si₂H₃O₄F₃ + HF + H₃O⁺ + 3 H₂O", "free_energy_at_25_C_kJ_per_mol": {"ωB97M-V": 22.5, "PBE0-D3(BJ)": 20.8, "r²SCAN-D4": 18.8, "LC-ωPBE-D3(BJ)": 24.3, "CCSD(T)": 26.3, "ωB97M-V in C-PCM": 28.9}, "energy_without_thermal_terms_by_ωB97M-V_kJ_per_mol": -48.8, "centre": "Si6", "centre's_charge": 2.15, "centre's_neighbours": [{"atoms": "Si6–O5", "group": "O(Si), which leaves", "length_ang": 1.574, "bond_order": 0.78, "charge": -1.02, "hydrogen_bonds_accepted": 0}, {"atoms": "Si6–F7", "group": "F", "length_ang": 1.582, "bond_order": 0.67, "charge": -0.56, "hydrogen_bonds_accepted": 0, "angle_from_the_leaving_atom": 112}, {"atoms": "Si6–F8", "group": "F", "length_ang": 1.582, "bond_order": 0.67, "charge": -0.56, "hydrogen_bonds_accepted": 0, "angle_from_the_leaving_atom": 113}, {"atoms": "Si6–F9", "group": "F", "length_ang": 1.587, "bond_order": 0.66, "charge": -0.57, "hydrogen_bonds_accepted": 0, "angle_from_the_leaving_atom": 111}]}, {"point": "saddle 1", "what": "Between the two ends of its descents, Si6–F10 forms.", "unstable_mode_per_cm": "52i", "that_mode_mostly_changes": ["Si6–F10"], "free_energy_at_25_C_kJ_per_mol": {"ωB97M-V": 35.6, "PBE0-D3(BJ)": 37.0, "r²SCAN-D4": 31.2, "LC-ωPBE-D3(BJ)": 40.1, "CCSD(T)": 42.3, "ωB97M-V in C-PCM": 43.6}, "energy_without_thermal_terms_by_ωB97M-V_kJ_per_mol": -37.8, "centre": "Si6", "centre's_charge": 2.12, "centre's_neighbours": [{"atoms": "Si6–O5", "group": "O(Si), which leaves", "length_ang": 1.586, "bond_order": 0.75, "charge": -1.02, "hydrogen_bonds_accepted": 0}, {"atoms": "Si6–F7", "group": "F", "length_ang": 1.585, "bond_order": 0.66, "charge": -0.56, "hydrogen_bonds_accepted": 0, "angle_from_the_leaving_atom": 116}, {"atoms": "Si6–F8", "group": "F", "length_ang": 1.585, "bond_order": 0.66, "charge": -0.56, "hydrogen_bonds_accepted": 0, "angle_from_the_leaving_atom": 116}, {"atoms": "Si6–F9", "group": "F", "length_ang": 1.606, "bond_order": 0.63, "charge": -0.59, "hydrogen_bonds_accepted": 0, "angle_from_the_leaving_atom": 106}, {"atoms": "Si6–F10", "group": "F", "length_ang": 2.48, "bond_order": 0.13, "charge": -0.6, "hydrogen_bonds_accepted": 2, "angle_from_the_leaving_atom": 80}]}, {"point": "intermediate 1", "what": "an adduct", "molecules": "Si₂H₃O₄F₄⁻ + 2 H₃O⁺ + 2 H₂O", "free_energy_at_25_C_kJ_per_mol": {"ωB97M-V": 15.4, "PBE0-D3(BJ)": 19.0, "r²SCAN-D4": 14.2, "LC-ωPBE-D3(BJ)": 20.5, "CCSD(T)": 23.1, "ωB97M-V in C-PCM": 33.1}, "energy_without_thermal_terms_by_ωB97M-V_kJ_per_mol": -70.3, "centre": "Si6", "centre's_charge": 2.06, "centre's_neighbours": [{"atoms": "Si6–O5", "group": "O(Si), which leaves", "length_ang": 1.635, "bond_order": 0.68, "charge": -1.02, "hydrogen_bonds_accepted": 0}, {"atoms": "Si6–F7", "group": "F", "length_ang": 1.623, "bond_order": 0.62, "charge": -0.59, "hydrogen_bonds_accepted": 0, "angle_from_the_leaving_atom": 120}, {"atoms": "Si6–F8", "group": "F", "length_ang": 1.636, "bond_order": 0.59, "charge": -0.59, "hydrogen_bonds_accepted": 1, "angle_from_the_leaving_atom": 119}, {"atoms": "Si6–F9", "group": "F", "length_ang": 1.723, "bond_order": 0.49, "charge": -0.6, "hydrogen_bonds_accepted": 1, "angle_from_the_leaving_atom": 92}, {"atoms": "Si6–F10", "group": "F", "length_ang": 1.696, "bond_order": 0.51, "charge": -0.61, "hydrogen_bonds_accepted": 1, "angle_from_the_leaving_atom": 93}]}, {"point": "saddle 2", "what": "Between the two ends of its descents, Si6–O11 forms.", "unstable_mode_per_cm": "47i", "that_mode_mostly_changes": ["Si6–O11"], "free_energy_at_25_C_kJ_per_mol": {"ωB97M-V": 38.9, "PBE0-D3(BJ)": 47.1, "r²SCAN-D4": 39.4, "LC-ωPBE-D3(BJ)": 44.4, "CCSD(T)": 50.3, "ωB97M-V in C-PCM": 52.1}, "energy_without_thermal_terms_by_ωB97M-V_kJ_per_mol": -42.4, "centre": "Si6", "centre's_charge": 2.04, "centre's_neighbours": [{"atoms": "Si6–O5", "group": "O(Si), which leaves", "length_ang": 1.667, "bond_order": 0.62, "charge": -1.03, "hydrogen_bonds_accepted": 0}, {"atoms": "Si6–F7", "group": "F", "length_ang": 1.628, "bond_order": 0.59, "charge": -0.61, "hydrogen_bonds_accepted": 0, "angle_from_the_leaving_atom": 105}, {"atoms": "Si6–F8", "group": "F", "length_ang": 1.65, "bond_order": 0.58, "charge": -0.61, "hydrogen_bonds_accepted": 0, "angle_from_the_leaving_atom": 152}, {"atoms": "Si6–F9", "group": "F", "length_ang": 1.721, "bond_order": 0.48, "charge": -0.59, "hydrogen_bonds_accepted": 1, "angle_from_the_leaving_atom": 88}, {"atoms": "Si6–F10", "group": "F", "length_ang": 1.669, "bond_order": 0.55, "charge": -0.63, "hydrogen_bonds_accepted": 0, "angle_from_the_leaving_atom": 91}, {"atoms": "Si6–O11", "group": "OH₂", "length_ang": 2.727, "bond_order": 0.08, "charge": -0.67, "hydrogen_bonds_accepted": 1, "angle_from_the_leaving_atom": 77}]}, {"point": "intermediate 2", "what": "an adduct", "molecules": "Si₂H₅O₅F₄⁻ + 2 H₃O⁺ + H₂O", "free_energy_at_25_C_kJ_per_mol": {"ωB97M-V": 21.5, "PBE0-D3(BJ)": 35.9, "r²SCAN-D4": 24.4, "LC-ωPBE-D3(BJ)": 28.1, "CCSD(T)": 34.9, "ωB97M-V in C-PCM": 41.2}, "energy_without_thermal_terms_by_ωB97M-V_kJ_per_mol": -65.4, "centre": "Si6", "centre's_charge": 1.99, "centre's_neighbours": [{"atoms": "Si6–O5", "group": "O(Si), which leaves", "length_ang": 1.777, "bond_order": 0.51, "charge": -0.99, "hydrogen_bonds_accepted": 1}, {"atoms": "Si6–F7", "group": "F", "length_ang": 1.682, "bond_order": 0.52, "charge": -0.62, "hydrogen_bonds_accepted": 0, "angle_from_the_leaving_atom": 90}, {"atoms": "Si6–F8", "group": "F", "length_ang": 1.672, "bond_order": 0.55, "charge": -0.63, "hydrogen_bonds_accepted": 0, "angle_from_the_leaving_atom": 176}, {"atoms": "Si6–F9", "group": "F", "length_ang": 1.675, "bond_order": 0.53, "charge": -0.63, "hydrogen_bonds_accepted": 0, "angle_from_the_leaving_atom": 88}, {"atoms": "Si6–F10", "group": "F", "length_ang": 1.7, "bond_order": 0.5, "charge": -0.58, "hydrogen_bonds_accepted": 1, "angle_from_the_leaving_atom": 92}, {"atoms": "Si6–O11", "group": "OH₂", "length_ang": 1.944, "bond_order": 0.36, "charge": -0.67, "hydrogen_bonds_accepted": 0, "angle_from_the_leaving_atom": 88}]}, {"point": "saddle 3", "what": "Between the two ends of its descents, H19 moves from O13 to O5.", "unstable_mode_per_cm": "504i", "that_mode_mostly_changes": ["O13–H19", "O5–H19"], "free_energy_at_25_C_kJ_per_mol": {"ωB97M-V": 25.7, "PBE0-D3(BJ)": 37.6, "r²SCAN-D4": 24.1, "LC-ωPBE-D3(BJ)": 30.0, "CCSD(T)": 41.4, "ωB97M-V in C-PCM": 46.4}, "energy_without_thermal_terms_by_ωB97M-V_kJ_per_mol": -53.3, "centre": "Si6", "centre's_charge": 2.0, "centre's_neighbours": [{"atoms": "Si6–O5", "group": "OH(Si), which leaves", "length_ang": 1.855, "bond_order": 0.43, "charge": -0.91, "hydrogen_bonds_accepted": 0}, {"atoms": "Si6–F7", "group": "F", "length_ang": 1.657, "bond_order": 0.56, "charge": -0.62, "hydrogen_bonds_accepted": 0, "angle_from_the_leaving_atom": 89}, {"atoms": "Si6–F8", "group": "F", "length_ang": 1.659, "bond_order": 0.56, "charge": -0.63, "hydrogen_bonds_accepted": 0, "angle_from_the_leaving_atom": 175}, {"atoms": "Si6–F9", "group": "F", "length_ang": 1.666, "bond_order": 0.53, "charge": -0.62, "hydrogen_bonds_accepted": 0, "angle_from_the_leaving_atom": 88}, {"atoms": "Si6–F10", "group": "F", "length_ang": 1.711, "bond_order": 0.48, "charge": -0.59, "hydrogen_bonds_accepted": 1, "angle_from_the_leaving_atom": 86}, {"atoms": "Si6–O11", "group": "OH₂", "length_ang": 1.91, "bond_order": 0.39, "charge": -0.68, "hydrogen_bonds_accepted": 0, "angle_from_the_leaving_atom": 89}], "other_changing_bonds": [{"atoms": "O5–H19", "length_ang": 1.186, "bond_order": 0.43}, {"atoms": "O13–H19", "length_ang": 1.238, "bond_order": 0.39}]}, {"point": "intermediate 3", "what": "an adduct", "molecules": "Si₂H₆O₅F₄ + H₃O⁺ + 2 H₂O", "free_energy_at_25_C_kJ_per_mol": {"ωB97M-V": 16.1, "PBE0-D3(BJ)": 31.2, "r²SCAN-D4": 20.8, "LC-ωPBE-D3(BJ)": 22.3, "CCSD(T)": 29.8, "ωB97M-V in C-PCM": 35.9}, "energy_without_thermal_terms_by_ωB97M-V_kJ_per_mol": -68.1, "centre": "Si6", "centre's_charge": 2.01, "centre's_neighbours": [{"atoms": "Si6–O5", "group": "OH(Si), which leaves", "length_ang": 1.918, "bond_order": 0.37, "charge": -0.84, "hydrogen_bonds_accepted": 0}, {"atoms": "Si6–F7", "group": "F", "length_ang": 1.656, "bond_order": 0.54, "charge": -0.63, "hydrogen_bonds_accepted": 0, "angle_from_the_leaving_atom": 86}, {"atoms": "Si6–F8", "group": "F", "length_ang": 1.682, "bond_order": 0.51, "charge": -0.62, "hydrogen_bonds_accepted": 0, "angle_from_the_leaving_atom": 84}, {"atoms": "Si6–F9", "group": "F", "length_ang": 1.654, "bond_order": 0.56, "charge": -0.62, "hydrogen_bonds_accepted": 0, "angle_from_the_leaving_atom": 175}, {"atoms": "Si6–F10", "group": "F", "length_ang": 1.658, "bond_order": 0.56, "charge": -0.62, "hydrogen_bonds_accepted": 0, "angle_from_the_leaving_atom": 89}, {"atoms": "Si6–O14", "group": "OH₂", "length_ang": 1.896, "bond_order": 0.4, "charge": -0.68, "hydrogen_bonds_accepted": 0, "angle_from_the_leaving_atom": 87}]}, {"point": "saddle 4", "what": "Between the two ends of its descents, Si6–O5 breaks.", "unstable_mode_per_cm": "49i", "that_mode_mostly_changes": ["O5–Si6"], "free_energy_at_25_C_kJ_per_mol": {"ωB97M-V": 37.0, "PBE0-D3(BJ)": 45.1, "r²SCAN-D4": 39.2, "LC-ωPBE-D3(BJ)": 44.0, "CCSD(T)": 43.6, "ωB97M-V in C-PCM": 57.9}, "energy_without_thermal_terms_by_ωB97M-V_kJ_per_mol": -45.6, "centre": "Si6", "centre's_charge": 2.08, "centre's_neighbours": [{"atoms": "Si6–O5", "group": "OH(Si), which leaves", "length_ang": 3.108, "bond_order": 0.03, "charge": -0.9, "hydrogen_bonds_accepted": 0}, {"atoms": "Si6–F7", "group": "F", "length_ang": 1.636, "bond_order": 0.6, "charge": -0.6, "hydrogen_bonds_accepted": 0, "angle_from_the_leaving_atom": 66}, {"atoms": "Si6–F8", "group": "F", "length_ang": 1.658, "bond_order": 0.55, "charge": -0.63, "hydrogen_bonds_accepted": 0, "angle_from_the_leaving_atom": 84}, {"atoms": "Si6–F9", "group": "F", "length_ang": 1.658, "bond_order": 0.55, "charge": -0.63, "hydrogen_bonds_accepted": 0, "angle_from_the_leaving_atom": 84}, {"atoms": "Si6–F10", "group": "F", "length_ang": 1.617, "bond_order": 0.61, "charge": -0.6, "hydrogen_bonds_accepted": 0, "angle_from_the_leaving_atom": 175}, {"atoms": "Si6–O14", "group": "OH₂", "length_ang": 1.747, "bond_order": 0.53, "charge": -0.7, "hydrogen_bonds_accepted": 0, "angle_from_the_leaving_atom": 76}]}, {"point": "the products' complex", "molecules": "SiHOF₄⁻ + SiH₄O₄ + 2 H₃O⁺ + H₂O", "free_energy_at_25_C_kJ_per_mol": {"ωB97M-V": 24.4, "PBE0-D3(BJ)": 28.7, "r²SCAN-D4": 21.6, "LC-ωPBE-D3(BJ)": 28.3, "CCSD(T)": 34.1, "ωB97M-V in C-PCM": 51.5}, "energy_without_thermal_terms_by_ωB97M-V_kJ_per_mol": -52.4, "centre": "Si6", "centre's_charge": 2.06, "centre's_neighbours": [{"atoms": "Si6–O5", "group": "OH(Si), which leaves", "length_ang": 3.664, "bond_order": 0, "charge": -0.86, "hydrogen_bonds_accepted": 1}, {"atoms": "Si6–F7", "group": "F", "length_ang": 1.7, "bond_order": 0.51, "charge": -0.61, "hydrogen_bonds_accepted": 1}, {"atoms": "Si6–F8", "group": "F", "length_ang": 1.69, "bond_order": 0.51, "charge": -0.61, "hydrogen_bonds_accepted": 1}, {"atoms": "Si6–F9", "group": "F", "length_ang": 1.62, "bond_order": 0.62, "charge": -0.59, "hydrogen_bonds_accepted": 0}, {"atoms": "Si6–F10", "group": "F", "length_ang": 1.636, "bond_order": 0.59, "charge": -0.58, "hydrogen_bonds_accepted": 1}, {"atoms": "Si6–O14", "group": "OH", "length_ang": 1.674, "bond_order": 0.67, "charge": -0.83, "hydrogen_bonds_accepted": 1}], "imaginary_modes_counted_as_real_per_cm": ["14i"]}], "barrier": {"at_25_C_kJ_per_mol": {"ωB97M-V": 38.9, "PBE0-D3(BJ)": 47.1, "r²SCAN-D4": 39.4, "LC-ωPBE-D3(BJ)": 44.4, "CCSD(T)": 50.3, "ωB97M-V in C-PCM": 57.9}, "range_over_the_methods_kJ_per_mol": 19.0, "that_range_as_percent_of_ωB97M-V's_barrier": 49, "by_ωB97M-V_it_runs": "from the separate reactants to saddle 2", "its_parts_by_ωB97M-V_kJ_per_mol": {"energy_in_a_vacuum": 30.0, "the_continuum": -72.4, "zero_point_energy": 19.9, "thermal_enthalpy": -3.2, "minus_T_times_entropy": 64.6}, "the_same_rise_by_the_structures'_B3LYP-D4_kJ_per_mol": 29.7}, "rates": [{"celsius": 25, "barrier_by_ωB97M-V_kJ_per_mol": 38.9, "log10_of_the_rate_per_second_with_1_mol_per_L_of_etchant_with_its_parts_together": {"ωB97M-V": 6.0, "PBE0-D3(BJ)": 4.5, "r²SCAN-D4": 5.9, "LC-ωPBE-D3(BJ)": 5.0, "CCSD(T)": 4.0, "ωB97M-V in C-PCM": 2.7}}, {"celsius": 80, "barrier_by_ωB97M-V_kJ_per_mol": 50.8, "log10_of_the_rate_per_second_with_1_mol_per_L_of_etchant_with_its_parts_together": {"ωB97M-V": 5.4, "PBE0-D3(BJ)": 4.1, "r²SCAN-D4": 5.3, "LC-ωPBE-D3(BJ)": 4.5, "CCSD(T)": 3.7, "ωB97M-V in C-PCM": 2.5}}], "net_reaction": {"about": "That bond's reaction with the neutral reagent, between separate molecules in the continuum with no explicit water, each at 1 mol/L but for water, which is pure. Against eight measured equilibria, ωB97M-V's net reactions are 28 kJ/mol (109%) too favourable for the four in which HF replaces a borate's OH, and 6 (47%) off on average for the rest. Against the NBS tables (Wagman et al., J. Phys. Chem. Ref. Data 11, Suppl. 2, 1982), ωB97M-V in SMD hydrates a lone HF 14 kJ/mol (43%) too weakly, and a water 4 kJ/mol (16%) too strongly, which by itself makes the side with HF too high.", "smiles": "F + O[Si](O)(O)O[Si](F)(F)F >> F[Si](F)(F)F + O[Si](O)(O)O", "free_energy_at_25_C_kJ_per_mol": {"ωB97M-V": -12.5, "PBE0-D3(BJ)": -11.0, "r²SCAN-D4": -15.7, "LC-ωPBE-D3(BJ)": -8.5, "CCSD(T)": -12.9, "ωB97M-V in C-PCM": -8.7}, "energy_without_thermal_terms_by_ωB97M-V_kJ_per_mol": -4.9}, "other_saddles_or_held_points": {"about": "These are the structures' own B3LYP-D4 energies, with no thermal terms, above the reactants' complex. None is on the paths above.", "list": [{"between": ["intermediate 3", "an adduct"], "is_a_saddle": true, "energy_kJ_per_mol": 21.7, "changing_bonds_ang": ["O–H 1.19", "O–H 1.24"]}, {"between": ["intermediate 1", "an adduct"], "is_a_saddle": true, "energy_kJ_per_mol": 26.2, "changing_bonds_ang": ["O–H 1.18", "O–H 1.24"]}, {"between": ["the products' complex", "an adduct"], "is_a_saddle": true, "energy_kJ_per_mol": 42.9, "changing_bonds_ang": ["O–Si 2.96"]}, {"between": ["the products' complex", "an adduct"], "is_a_saddle": false, "energy_kJ_per_mol": 43.6, "changing_bonds_ang": ["O–Si 3.37"]}]}, "starts_in_the_search": 9722, "series": ["Si–OSi(OH)₃, with OH or F on the centre, in which what changes is the number of F groups on the centre", "SiF–OSi(OH)₃, with F or OSi(OH)₃ on the centre, in which what changes is the number of OSi(OH)₃ groups on the centre", "SiF₃ bound to another Si through O, in which what changes is the group that leaves", "SiF₃ bound to a glass's dopant through O, in which what changes is the group that leaves", "MF₃–OM(OH)₃, in which what changes is the element M", "MF₃–OSi(OH)₃, in which what changes is the element M", "SiF₃–OSi(OH)₃ with each etchant"], "structures_ang": {"the separate cluster": ["O -0.281 1.280 1.276", "Si -0.908 -0.029 0.536", "O -2.305 0.234 -0.246", "O -1.263 -1.268 1.523", "O 0.275 -0.456 -0.522", "Si 1.671 -0.263 -1.237", "F 1.926 1.240 -1.670", "F 1.758 -1.148 -2.545", "F 2.882 -0.685 -0.307", "H -0.795 1.749 1.951", "H -2.367 0.950 -0.896", "H -0.592 -1.604 2.136"], "the reactants' complex": ["O -0.495 1.548 -1.718", "Si 0.855 0.684 -1.392", "O 1.567 1.108 0.004", "O 2.021 0.798 -2.513", "O 0.294 -0.846 -1.290", "Si -0.206 -2.332 -1.420", "F 0.816 -3.370 -0.802", "F -1.617 -2.569 -0.747", "F -0.375 -2.739 -2.945", "F 0.003 -1.894 1.683", "O -1.607 0.129 1.730", "O 0.038 2.159 1.948", "O 2.213 -1.012 1.621", "O -2.772 0.598 -0.454", "H -0.443 2.505 -1.865", "H 1.028 1.559 0.707", "H 1.856 0.513 -3.425", "H 0.996 -1.534 1.659", "H -1.016 -0.678 1.678", "H -2.102 0.263 0.817", "H -1.003 0.929 1.863", "H -0.365 3.026 1.772", "H 0.481 2.244 2.809", "H 2.840 -1.631 1.211", "H 2.154 -0.235 1.013", "H -2.059 0.966 -1.025", "H -3.103 -0.188 -0.917"], "saddle 1": ["O 0.543 2.181 0.767", "Si 1.342 0.879 1.357", "O 2.112 1.357 2.701", "O 2.332 0.158 0.277", "O 0.178 -0.216 1.611", "Si -0.821 -1.281 2.229", "F -2.165 -0.709 2.844", "F -1.035 -2.606 1.386", "F -0.087 -1.851 3.538", "F -2.134 -0.565 0.251", "O -1.723 1.687 -0.525", "O -0.953 -1.423 -1.750", "O -0.935 0.961 -2.953", "O 1.415 -2.060 -1.105", "H 0.986 3.035 0.646", "H 2.784 0.792 3.113", "H 3.168 0.569 0.007", "H -1.952 0.720 -0.138", "H -1.450 1.532 -1.480", "H 1.813 -1.312 -0.603", "H -0.897 1.988 -0.046", "H -0.891 -0.595 -2.310", "H -1.461 -1.137 -0.899", "H -1.540 1.097 -3.702", "H -0.075 1.311 -3.243", "H 0.013 -1.694 -1.475", "H 1.433 -2.818 -0.500"], "intermediate 1": ["O -0.289 -1.076 1.996", "Si -1.197 0.252 1.638", "O -1.768 0.976 2.972", "O -2.511 -0.151 0.728", "O -0.258 1.155 0.717", "Si 0.493 2.066 -0.414", "F 0.512 3.682 -0.270", "F 1.186 1.319 -1.694", "F -0.943 2.211 -1.355", "F 1.981 1.986 0.397", "O 0.066 -1.309 -2.178", "O 1.278 -1.986 0.086", "O 3.259 -0.436 0.257", "O -2.169 -0.035 -1.848", "H -0.620 -1.740 2.623", "H -1.177 1.194 3.709", "H -3.258 -0.633 1.117", "H -1.798 0.893 -1.851", "H 2.116 -1.361 0.153", "H 0.113 -1.982 -2.878", "H 0.631 -0.571 -2.476", "H 0.806 -1.782 -0.780", "H 0.661 -1.715 0.834", "H 2.898 0.471 0.365", "H 3.779 -0.608 1.058", "H -2.429 -0.184 -0.879", "H -1.361 -0.636 -2.026"], "saddle 2": ["O -2.088 0.049 1.362", "Si -0.554 0.390 1.871", "O 0.294 -0.977 2.231", "O -0.564 1.277 3.235", "O 0.114 1.038 0.589", "Si 1.100 1.927 -0.418", "F 0.988 3.461 0.114", "F 2.064 2.073 -1.750", "F -0.229 2.038 -1.506", "F 2.449 1.483 0.458", "O 1.326 -0.598 -1.423", "O 2.049 -1.898 0.564", "O -1.116 -1.626 -2.196", "O -2.261 0.456 -1.217", "H -2.777 -0.272 1.965", "H 0.118 -1.480 3.041", "H -1.130 2.061 3.300", "H -1.533 1.137 -1.332", "H 2.948 -1.633 0.831", "H 0.479 -0.982 -1.758", "H 1.946 -0.614 -2.169", "H 1.787 -1.361 -0.324", "H 1.407 -1.580 1.286", "H -1.260 -1.783 -3.144", "H -1.335 -2.465 -1.755", "H -2.333 0.285 -0.223", "H -1.890 -0.405 -1.632"], "intermediate 2": ["O 2.720 1.399 -0.778", "Si 1.459 1.107 0.212", "O 1.044 2.509 0.929", "O 1.836 0.063 1.438", "O 0.183 0.415 -0.526", "Si 0.032 -0.797 -1.817", "F 1.694 -1.049 -1.760", "F -0.102 -1.854 -3.105", "F -1.571 -0.344 -1.985", "F -0.311 -2.029 -0.697", "O 0.433 0.613 -3.093", "O 0.114 -1.813 1.845", "O -2.081 0.872 0.491", "O -2.034 -0.563 2.658", "H 2.958 0.684 -1.391", "H 0.896 3.300 0.390", "H 2.561 0.256 2.054", "H -0.713 -1.372 2.233", "H -0.311 0.888 -3.657", "H 1.190 0.453 -3.684", "H -1.137 0.705 0.067", "H 0.841 -1.100 1.806", "H -0.095 -2.010 0.886", "H -2.136 0.322 1.347", "H -2.732 0.513 -0.141", "H -1.928 -0.036 3.469", "H -2.808 -1.132 2.810"], "saddle 3": ["O -0.407 3.198 -0.262", "Si -0.712 1.611 -0.383", "O -1.040 1.138 -1.918", "O -1.914 1.263 0.664", "O 0.508 0.601 0.072", "Si 2.046 0.083 -0.827", "F 2.954 0.603 0.458", "F 3.352 -0.479 -1.682", "F 2.021 1.555 -1.607", "F 1.791 -1.459 -0.131", "O 0.945 -0.527 -2.263", "O -1.813 -1.205 1.855", "O 0.541 0.008 2.422", "O -0.513 -2.600 0.246", "H 0.263 3.608 -0.832", "H -1.464 1.728 -2.561", "H -2.614 1.905 0.861", "H 0.372 -2.150 0.114", "H 0.552 0.301 1.219", "H 0.712 -1.471 -2.270", "H 0.106 -0.004 -2.383", "H -2.592 -1.604 2.275", "H -2.092 -0.349 1.449", "H -0.254 -0.565 2.540", "H 1.316 -0.531 2.658", "H -0.958 -2.636 -0.622", "H -1.106 -2.021 0.907"], "intermediate 3": ["O 1.698 2.004 0.634", "Si 1.497 0.452 1.037", "O 0.282 0.370 2.146", "O 2.876 -0.203 1.566", "O 0.986 -0.234 -0.398", "Si 0.674 -2.098 -0.727", "F 0.166 -1.636 -2.234", "F 1.022 -2.270 0.910", "F 0.303 -3.698 -0.921", "F 2.261 -2.262 -1.177", "O 0.064 1.394 -2.171", "O -2.053 1.329 1.523", "O -2.176 0.549 -0.871", "O -1.116 -1.785 -0.187", "H 1.877 2.680 1.304", "H 0.198 -0.409 2.721", "H 2.914 -1.159 1.730", "H -1.292 -1.879 0.765", "H -3.031 0.599 -1.331", "H 0.369 2.313 -2.084", "H 0.198 1.153 -3.102", "H -1.149 0.977 1.830", "H -2.044 2.301 1.608", "H -1.497 0.974 -1.453", "H -1.566 -0.940 -0.488", "H 0.690 0.400 -1.144", "H -2.151 1.079 0.513"], "saddle 4": ["O -1.331 1.879 0.675", "Si -1.693 0.460 1.428", "O -3.071 0.510 2.292", "O -0.362 0.243 2.362", "O -1.884 -0.671 0.276", "Si 0.276 -2.570 -0.903", "F -1.115 -3.314 -0.472", "F -0.397 -2.152 -2.360", "F 0.813 -2.663 0.663", "F 1.306 -3.663 -1.501", "O 2.011 0.398 0.990", "O 0.748 0.986 -2.612", "O 1.018 2.359 -0.391", "O 1.026 -0.991 -0.937", "H -2.021 2.315 0.148", "H -3.129 1.062 3.087", "H -0.352 -0.484 3.004", "H 0.881 -0.314 -1.671", "H 1.577 1.709 0.151", "H 1.318 0.329 1.689", "H 2.876 0.266 1.408", "H -0.113 1.083 -3.054", "H 1.418 1.060 -3.312", "H 0.944 1.946 -1.312", "H 0.094 2.279 0.016", "H -2.326 -1.510 0.477", "H 1.488 -0.555 -0.142"], "the products' complex": ["O 3.020 1.782 2.025", "Si 1.805 0.834 1.522", "O 0.395 1.187 2.309", "O 2.336 -0.677 1.763", "O 1.353 1.070 -0.044", "Si -0.121 -2.156 -0.963", "F -0.714 -1.948 -2.543", "F 0.477 -2.308 0.611", "F -0.125 -3.765 -1.150", "F 1.250 -1.377 -1.398", "O -0.957 1.809 -0.993", "O -1.804 -0.099 1.805", "O -1.209 0.689 -3.196", "O -1.452 -1.355 -0.341", "H 2.935 2.747 1.998", "H 0.425 1.432 3.249", "H 1.766 -1.402 1.430", "H -2.126 -1.075 -0.981", "H -1.659 1.475 -0.405", "H -1.056 1.320 -1.942", "H -0.069 1.543 -0.583", "H -1.990 -0.715 2.538", "H -0.954 0.414 2.032", "H -0.576 1.040 -3.845", "H -1.005 -0.267 -3.112", "H 1.695 0.458 -0.720", "H -1.641 -0.656 0.935"]}, "run_times": ["search by a learned potential (OrbMol-v2) plus a model of solvation (27 atoms): 763 s on 32 vCPUs (AMD EPYC).", "convergence of saddles, with the descents to their ends, by B3LYP-D4 in C-PCM water, in PySCF, 8 runs (27 atoms): 440 to 1,200 s each on 16 vCPUs (AMD EPYC).", "relaxation of the lowest candidates by B3LYP-D4 in C-PCM water, in PySCF, 6 runs (27 atoms): 340 to 763 s each on 16 vCPUs (AMD EPYC, Intel Xeon).", "vibrations by B3LYP-D4 in C-PCM water, in PySCF, 9 runs (27 atoms): 511 to 797 s each on 32 vCPUs (AMD EPYC).", "def2-TZVPD single points in PySCF, in four functionals in SMD water, and in ωB97M-V also in C-PCM and a vacuum, 13 runs (27 atoms): 610 to 886 s each on 8 vCPUs (AMD EPYC, Intel Xeon).", "search by a learned potential (OrbMol-v2) plus a model of solvation, 4 runs (12 to 27 atoms): 83 to 1,246 s each on 16 vCPUs (AMD EPYC, Intel Xeon).", "relaxation of the lowest candidates by B3LYP-D4 in C-PCM water, in PySCF, 9 runs (2 to 15 atoms): 12 to 435 s each on 4 vCPUs (AMD EPYC, Intel Xeon).", "vibrations by B3LYP-D4 in C-PCM water, in PySCF (12 atoms): 113 s on 16 vCPUs (AMD EPYC).", "vibrations by B3LYP-D4 in C-PCM water, in PySCF, 4 runs (2 to 15 atoms): 7 to 311 s each on 4 vCPUs (AMD EPYC).", "search by a learned potential (OrbMol-v2) plus a model of solvation, 3 runs (2 to 9 atoms): 11 to 208 s each on 4 vCPUs (AMD EPYC, Intel Xeon).", "def2-TZVPD single points in PySCF, in four functionals in SMD water, and in ωB97M-V also in C-PCM and a vacuum, 5 runs (2 to 15 atoms): 11 to 238 s each on 4 vCPUs (AMD EPYC, Intel Xeon)."]}